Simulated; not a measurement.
{"formula": "NaLiZnF4", "space_group": "Cmcm", "property": "relaxed structure and formation energy", "method": {"name": "r²SCAN", "program": "dft", "known_error": "On oxides and halides in our tests, it missed measured formation enthalpies by 0.07 eV per atom and volumes by 1% on average. Its competing phases and elements may have used any of our builds. Put on one zero, their energies agreed within 0.13 meV per atom in nine of ten, but about one magnetic run in fifty ended in another state."}, "notes": ["A learned potential took the relaxation's first steps, and DFT finished it. No distortion of lower symmetry was looked for, except any that an order of spins or orbitals brings, so the crystal may be unstable against one.", "The hull is built from a list of measured and predicted phases of these elements, in the same method. Most of those were relaxed by a learned potential and then loosely by DFT, which in a few left the potential's cell as it was.", "A label such as F1 counts that element's sites, in the structure's order.", "The formation energy is relative to bcc Na, bcc Li, hcp Zn and F₂ molecules.", "Our list of phases has no other structure of this formula, so none was compared.", "The gap of a halide in r²SCAN is typically 25 to 35% too narrow, by our tests."], "values": {"formation_energy_eV_per_atom": -2.805, "energy_above_hull_meV_per_atom": 80, "cohesive_energy_eV_per_atom": 3.9, "band_gap_eV": 5.67, "gap_is_direct": true, "least_direct_gap_eV": 5.67, "density_g_per_cm3": 3.27, "volume_Å3_per_atom": 12.44, "magnetic_order": "none", "dimensions_of_bonding": 3, "is_polar": false, "nearest_neighbours_Å": {"Li–F": 1.83, "Zn–F": 1.88, "Na–F": 2.26}, "neighbours": {"Na": "6 F (2 at 2.26 and 4 at 2.28 Å) [NaF₆ octahedron]", "Li": "4 F (2 at 1.83 and 2 at 1.91 Å) [LiF₄ tetrahedron, angles 90 to 117°]", "Zn": "4 F (2 at 1.88 and 2 at 1.94 Å) [ZnF₄ tetrahedron, angles 88 to 119°]", "F1": "1 Li at 1.83 Å, 1 Zn at 1.88 Å and 1 Na at 2.26 Å", "F2": "1 Li at 1.91 Å, 1 Zn at 1.94 Å and 2 Na at 2.28 Å"}, "shortest_distances_of_other_pairs_Å": {"Li–Zn": 2.75, "Na–Na": 3.18, "Na–Zn": 3.59, "Na–Li": 3.59}, "lowest_mixture_of_other_formulas": [{"formula": "NaZnF3", "space_group": "Pnma", "share_of_atoms": 0.714, "formation_energy_eV_per_atom": -2.77, "structure_is_from": "the Materials Project"}, {"formula": "LiF", "space_group": "Fm-3m", "share_of_atoms": 0.286, "formation_energy_eV_per_atom": -3.171, "structure_is_from": "the Materials Project"}], "energy_above_that_mixture_meV_per_atom": 80}, "structure": {"cell": {"a": 5.956, "b": 9.181, "c": 6.37}, "sites": [["Na", "4a", 0, 0, 0], ["Li", "4c", 0, 0.3503, 0.25], ["Zn", "4c", 0, 0.6499, 0.25], ["F", "8f", 0, 0.2466, 0.0046], ["F", "8g", 0.2265, 0.4974, 0.25]], "relaxed_in": "r²SCAN", "before_relaxation": {"source": "a calculated one from the Alexandria database", "space_group": "Cmcm", "cell": {"a": 6.091, "b": 9.418, "c": 6.509}, "sites": [["Na", "4a", 0, 0, 0], ["Li", "4c", 0, 0.3499, 0.25], ["Zn", "4c", 0, 0.6481, 0.25], ["F", "8f", 0, 0.2467, 0.0024], ["F", "8g", 0.226, 0.4979, 0.25]]}}, "notes_on_the_results": {"notes": ["Through its 6 F, Na shares edges with 2 Na, and corners with 6 Li and 6 Zn. Through its 4 F, Li shares an edge with 1 Zn, and corners with 6 Na and 2 Zn. Through its 4 F, Zn shares an edge with 1 Li, and corners with 6 Na and 2 Li.", "No moments survive from a start with parallel spins.", "The band gap is direct, at Γ."]}, "run_times": {"relaxation_and_ground_state": ["The learned potential PET-MAD, first guess at the structure, which DFT may not use (14 atoms): 15 s on 4 vCPUs (AMD EPYC).", "r²SCAN single point, 2 runs (14 atoms): 13 s (240 k-points) and 14 s (60 k-points, spin-polarised) on 4 vCPUs (Intel Xeon).", "r²SCAN relaxation (14 atoms, 60 k-points, 6 steps): 17 s on 4 vCPUs (Intel Xeon).", "r²SCAN single point with band energies, 2 runs (14 atoms, 60 k-points): 8 s (bands at 11 k-points) and 14 s (bands at 76 k-points) on 4 vCPUs (Intel Xeon).", "Together these used 5.4 vCPU-minutes."]}}